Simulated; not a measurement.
{"formula": "YHCl2", "space_group": "P6_3/mmc", "property": "effective masses", "method": {"name": "r²SCAN+rVV10 without spin–orbit coupling or phonons, as the bare bands' conductivity masses, averaged over each edge's carriers at 300 K", "program": "The DFT code and BoltzTraP2 26.3.1", "known_error": "In our tests against HSE06 with spin–orbit coupling, r²SCAN's mean masses were 8% off for the electrons of 12 semiconductors and 13% off for the holes of nine, which were mostly too light."}, "notes": ["A carrier's mass is the harmonic mean over directions.", "The distance to the next band is the least at one k-point, among the states within 0.1 eV of the edge.", "Coordinates of k are in the reciprocal axes of the conventional cell.", "The remaining notes are on the crystal's structure and ground state.", "The gap of a halide in r²SCAN+rVV10 is typically 25 to 35% too narrow, by our tests."], "caution": "Some of these results are doubtful; see the notes after them.", "structure": {"cell": {"a": 3.728, "c": 12.954}, "sites": [["Y", "2b", 0, 0, 0.25], ["H", "2c", "1/3", "2/3", 0.25], ["Cl", "4f", "1/3", "2/3", 0.6148]], "relaxed_in": "r²SCAN+rVV10", "starting_structure": "a calculated one from the Open Quantum Materials Database"}, "values": {"electron_mass_mₑ": 2.4, "electron_masses_by_direction_mₑ": {"in the ab plane": 2.0, "along c": 3.6}, "electron_density_of_states_mass_mₑ": 6.7, "effective_density_of_conduction_states_at_300_K_per_cm3": 4.3e+20, "conduction_bottom_at": "near k = (0.11, 0, 0)", "distance_to_the_next_conduction_band_eV": 0.0, "hole_mass_mₑ": 1.7, "hole_masses_by_direction_mₑ": {"in the ab plane": 2.1, "along c": 1.2}, "hole_density_of_states_mass_mₑ": 2.0, "effective_density_of_valence_states_at_300_K_per_cm3": 6.9e+19, "valence_top_at": "Γ", "distance_to_the_next_valence_band_eV": 0.23}, "ground_state": {"method": "r²SCAN+rVV10", "program": "dft", "energy_above_hull_meV_per_atom": 0, "magnetic_order": "none"}, "notes_on_the_results": {"notes": ["The conduction band comes within 0.02 eV of its bottom at Γ too.", "A check of the slopes at some points suggests that the interpolation makes the electrons about 8% too heavy."]}, "run_times": {"this_property": ["r²SCAN+rVV10 single point with band energies, 5 runs (8 atoms, 72 k-points): from 5 s (bands at 48 k-points) to 7 s (bands at 104 k-points) on 4 vCPUs (AMD EPYC), summing to 28 s.", "r²SCAN+rVV10 single point with band energies, 2 runs (8 atoms, 72 k-points, bands at 320 k-points): 7 to 9 s each on 16 vCPUs (AMD EPYC).", "BoltzTraP2, band interpolation and Boltzmann transport (8 atoms, 8 bands, 249 irreducible k-points): 44 s on 4 vCPUs (AMD EPYC).", "Together these used 9.1 vCPU-minutes."]}}